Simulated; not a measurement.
{"formula": "MoMnRh2", "space_group": "I4/mmm", "property": "magnetic ground state among collinear orders", "method": {"name": "r²SCAN", "program": "dft", "known_error": "On metals of V to Ni other than oxides and halides in our tests, it told rightly whether a magnet has a net moment or is an antiferromagnet in 82 of 96, made strong magnets' net moments 14% too large on average, and gave moments to 13 of 22 that have no magnetic order. Its competing phases and elements may have used any of our builds. Put on one zero, their energies agreed within 0.13 meV per atom in nine of ten, but about one magnetic run in fifty ended in another state."}, "notes": ["The moments are spins alone, and a site's is that within a sphere whose radius is about 0.4 of its atom's shortest bond.", "Plain r²SCAN's moments in the antiferromagnetic metals that we tested were about right where the measured ones are large, but 1 to 2 μB too high where those are about 2 μB or less. Plain r²SCAN also gives moments, small or large, to many metals that have no magnetic order."], "caution": "Some of these results are doubtful; see the notes after them.", "structure": {"cell": {"a": 3.889, "c": 7.471}, "sites": [["Mo", "2a", 0, 0, 0], ["Mn", "2b", 0, 0, 0.5], ["Rh", "4d", 0, 0.5, 0.25]], "relaxed_in": "r²SCAN", "starting_structure": "a calculated one from the Alexandria database"}, "values": {"magnetic_order": "antiferromagnetic", "kind_of_order_is_decided_in_this_method": true, "net_moment_μB_per_formula_unit": 0.0, "site_moments_μB": {"Mo": [0.77, -0.77], "Mn": [3.6, -3.6]}, "list_of_orders": [{"order": "the ground state's order (spins opposed in none of the Mn–Mn pairs at 3.91 Å, all at 4.63 Å and none at 7.42 Å)", "energy_meV_per_magnetic_atom": -83}, {"order": "spins opposed in all of the Mn–Mn pairs at 3.91 Å, half at 4.63 Å and all at 7.42 Å", "energy_meV_per_magnetic_atom": -75}, {"order": "spins opposed in half of the Mn–Mn pairs at 3.91 Å, 3/4 at 4.63 Å and none at 7.42 Å", "energy_meV_per_magnetic_atom": -38}, {"order": "spins opposed in all of the Mn–Mn pairs at 3.91 Å, half at 4.63 Å and none at 7.42 Å", "energy_meV_per_magnetic_atom": -34}, {"order": "parallel spins on Mn with Mo opposed", "energy_meV_per_magnetic_atom": 0}]}, "ground_state": {"method": "r²SCAN", "program": "dft", "energy_above_hull_meV_per_atom": 62}, "notes_on_the_results": {"notes": ["By their coarse meshes of k-points, the list's energies can be several meV off.", "Spins are parallel out to 3.89 Å, and opposed in all of the Mn–Mn pairs at 4.64 Å and in none at 5.50 Å. The spins form alternating (001) layers, 3.7 Å apart.", "This is the lowest state found from seven collinear starts. The list's distances and energies, per Mn, are from rougher runs with fewer k-points, on the structure relaxed from parallel spins. With the two compared states relaxed and with the full k-points, this state lies 83 meV per Mn below the state whose large Mn spins are parallel. The list leaves out further states, from +69 up."]}}